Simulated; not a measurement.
{"formula": "C20H13NO2", "space_group": "P2_1", "property": "orbital make-up of the electronic states", "method": {"name": "r²SCAN+rVV10, with Löwdin's projections of the states", "program": "our DFT code", "known_error": "In our tests on 61 crystals, our DFT code and VASP agreed within 0.05 eV on a centre and 1 point on a share nine times in ten, but another choice of orbitals often changes a share by 10 to 60% of itself, and typically moves a centre by 0.1 eV, or by 0.3 for an early metal's d and 0.7 for a metal's p."}, "notes": ["Our DFT code projects the states on free atoms' orbitals, made orthogonal by Löwdin's method, and our own script averages over energy, so counts and shares are approximate.", "A shell's centre is the mean energy of the middle 80% of its filled states, over all its element's atoms, and its marks are the means around their 10% and 90% points. Its count includes its share of the bonds, so a formally empty shell has one too.", "What a shell has below the lowest energy that is counted, as in the 2s bands of N, O and F, is left out, so its count can be short.", "Energies are from the valence-band top, and states are counted down to −12 eV. A shell may have gaps between its marks, so its centre is a mean and needn't be a level. Weight in a distant band can pull a mark far out, and the centre too.", "The shares of the highest filled and the lowest empty state are means over any states that are degenerate with them. Those within 0.3 eV can differ, since a flatter band nearby can outweigh that state.", "The rest of the states lies in shells that aren't named, such as most elements' outer s, or in no orbital, as between the atoms.", "The remaining notes are on the crystal's structure and ground state.", "In a crystal of molecules, the gap in r²SCAN+rVV10 was typically 35 to 45% narrower than by G₀W₀ in our tests."], "values": {"filled_shells": {"C 2p": {"electrons_per_atom": 2.7, "centre_eV": -4.89, "lower_mark_eV": -9.5, "upper_mark_eV": -1.2}, "H 1s": {"electrons_per_atom": 0.7, "centre_eV": -5.52, "lower_mark_eV": -9.9, "upper_mark_eV": -2.9}, "O 2p": {"electrons_per_atom": 4.3, "centre_eV": -4.51, "lower_mark_eV": -8.7, "upper_mark_eV": -1.5}, "N 2p": {"electrons_per_atom": 3.5, "centre_eV": -3.27, "lower_mark_eV": -4.4, "upper_mark_eV": -1.7}}, "shares_within_0.3_eV_of_the_valence_band_top_percent": {"C 2p": 76, "O 2p": 13, "N 2p": 9, "H 1s": 1, "the rest": 1}, "shares_within_0.3_eV_of_the_conduction_band_bottom_percent": {"C 2p": 82, "O 2p": 8, "N 2p": 6, "H 1s": 1, "the rest": 3}, "shares_of_the_highest_filled_state_percent": {"C 2p": 76, "O 2p": 14, "N 2p": 8, "H 1s": 1, "the rest": 1}, "shares_of_the_lowest_empty_state_percent": {"C 2p": 83, "O 2p": 8, "N 2p": 5, "H 1s": 1, "the rest": 3}}, "structure": {"cell": {"a": 7.64, "b": 7.515, "c": 12.86, "beta": 102.94}, "sites": [["C", "2a", 0.0056, 0, 0.2926], ["C", "2a", 0.0291, 0.5142, 0.2978], ["C", "2a", 0.0309, 0.0557, 0.819], ["C", "2a", 0.0303, 0.1651, 0.9934], ["C", "2a", 0.0599, 0.6381, 0.1123], ["C", "2a", 0.0515, 0.9033, 0.4763], ["C", "2a", 0.1182, 0.9737, 0.3918], ["C", "2a", 0.1314, 0.3628, 0.541], ["C", "2a", 0.1351, 0.9314, 0.6766], ["C", "2a", 0.1758, 0.4528, 0.7263], ["C", "2a", 0.1754, 0.8767, 0.58], ["C", "2a", 0.2077, 0.1084, 0.0315], ["C", "2a", 0.2097, 0.0001, 0.8577], ["C", "2a", 0.242, 0.3849, 0.6417], ["C", "2a", 0.2677, 0.9252, 0.7685], ["C", "2a", 0.2959, 0.473, 0.8349], ["C", "2a", 0.2996, 0.0244, 0.9636], ["C", "2a", 0.3453, 0.8015, 0.5873], ["C", "2a", 0.3963, 0.7221, 0.4991], ["C", "2a", 0.4796, 0.7902, 0.6856], ["H", "2a", 0.0377, 0.7338, 0.9528], ["H", "2a", 0.0602, 0.0573, 0.2292], ["H", "2a", 0.072, 0.6336, 0.3452], ["H", "2a", 0.1449, 0.4242, 0.3126], ["H", "2a", 0.1972, 0.6835, 0.1406], ["H", "2a", 0.1872, 0.3089, 0.4773], ["H", "2a", 0.2577, 0.0129, 0.4044], ["H", "2a", 0.2641, 0.3728, 0.8896], ["H", "2a", 0.2734, 0.1336, 0.1141], ["H", "2a", 0.2791, 0.6026, 0.8698], ["H", "2a", 0.3824, 0.3479, 0.6541], ["H", "2a", 0.4365, 0.4575, 0.8315], ["H", "2a", 0.4374, 0.9809, 0.9908], ["O", "2a", 0.3719, 0.225, 0.3015], ["O", "2a", 0.4335, 0.863, 0.7755], ["N", "2a", 0.4389, 0.6509, 0.4286]], "relaxed_in": "r²SCAN+rVV10", "starting_structure": "a measured one from the Crystallography Open Database"}, "ground_state": {"method": "r²SCAN+rVV10", "program": "our DFT code", "energy_above_hull_meV_per_atom": 219, "magnetic_order": "none"}, "notes_on_the_results": {"notes": ["The remaining notes are on the crystal's structure and ground state.", "Its volume ends 6% smaller than in the measured structure from which it began. The calculation leaves out thermal and zero-point expansion."]}, "run_times": {"this_property": ["Our DFT code, r²SCAN+rVV10 single point with density of states (72 atoms, 48 k-points, 320-point k-mesh for the density of states): 7.3 min on 16 vCPUs (Intel Xeon)."]}}